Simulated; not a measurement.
{"formula": "Ba(O2)5", "space_group": "P4/mmm", "property": "a calculation that gave no result", "of": {"calculation": "magnetocrystalline anisotropy", "settings": {"functional": "r2SCAN", "self-consistent": false}}, "method": {"name": "magnetocrystalline anisotropy, for the crystal as relaxed in r²SCAN+rVV10", "program": "dft"}, "notes": ["The remaining notes are on the crystal's structure and ground state.", "A real form can lie above another if it is made at high pressure or temperature. DFT can also misrank two forms, as r²SCAN puts rutile above anatase, and hcp Co above bcc.", "Where the moments lie on non-metals, the gap in r²SCAN+rVV10 can be far narrower than a hybrid functional's.", "r²SCAN+rVV10 can choose the wrong magnetic order, or give one to a crystal that really has none."], "caution": "The crystal's structure or ground state is in some doubt; see the notes after the results.", "structure": {"cell": {"a": 6.147, "c": 5.133}, "sites": [["Ba", "1a", 0, 0, 0], ["O", "2h", 0.5, 0.5, 0.1176], ["O", "8s", 0.3989, 0, 0.2035]], "relaxed_in": "r²SCAN+rVV10", "starting_structure": "a calculated one from the Alexandria database"}, "ground_state": {"method": "r²SCAN+rVV10", "program": "dft", "energy_above_hull_meV_per_atom": 189, "magnetic_order": "antiferromagnetic", "kind_of_order_is_decided_in_this_method": false}, "notes_on_the_results": {"notes": ["The anisotropy is not settled, since the spins' response to spin–orbit coupling could not be solved in second variation. Self-consistent runs, which don't need that response, weren't made.", "The remaining notes are on the crystal's structure and ground state.", "Another structure of this formula, one from the Materials Project in space group P4/mcc, lies 22 meV per atom below the crystal.", "The magnetic order is undecided, since the lowest states are too close to rank with confidence."]}, "run_times": {"this_calculation": ["r²SCAN single point with force-theorem magnetic anisotropy, stopped by an error (22 atoms, 75 k-points, spin-polarised): 33 s on 16 vCPUs (AMD EPYC).", "r²SCAN single point (22 atoms, 75 k-points, spin-polarised): 24 s on 4 vCPUs (AMD EPYC).", "pymatgen, Ewald sums of magnetic dipoles: 1 s on 4 vCPUs (AMD EPYC).", "Together these used 10 vCPU-minutes."]}}